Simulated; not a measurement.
{"formula": "Sr2CaAl2Sb4", "space_group": "C2/m", "property": "Bader charges", "method": {"name": "r²SCAN+rVV10, with Bader's analysis of the density", "program": "our DFT code", "known_error": "In our tests on over 100 crystals, our DFT code's and VASP's mean charges of an element differed by 0.01 e in the median, and by about 0.3 e at most, in perchlorates, where our DFT code's match a calculation with all the electrons."}, "notes": ["Sites are numbered by element in the order of the structure's list, and are given only where an element's atoms differ by 0.05 e or more.", "A Bader charge is not an oxidation state: in a salt it's usually smaller, and in an alloy it also counts how the atoms share the space.", "Our own script averages the atoms' charges, and gives any maximum of the density on a bond between two like atoms of a non-metal or metalloid to those atoms.", "Electrons between the atoms, as in an electride, count as an atom's unless the density has a maximum there.", "The values leave out spin–orbit coupling."], "caution": "The crystal's structure or ground state is in some doubt; see the notes after the results.", "structure": {"cell": {"a": 16.458, "b": 4.36, "c": 8.012, "beta": 109.15}, "sites": [["Sr", "4i", 0.1232, 0, 0.5466], ["Ca", "2a", 0, 0, 0], ["Al", "4i", 0.3296, 0, 0.017], ["Sb", "4i", 0.2128, 0, 0.2039], ["Sb", "4i", 0.4792, 0, 0.266]], "relaxed_in": "r²SCAN+rVV10", "starting_structure": "a calculated one from the Alexandria database"}, "values": {"mean_charges_e": {"Sr": 1.43, "Ca": 1.4, "Al": 1.61, "Sb": -1.87}, "charges_of_unlike_sites_e": {"Sb1": -1.9, "Sb2": -1.83}, "mean_basin_volumes_Å3": {"Sr": 21.6, "Ca": 14.6, "Al": 11.1, "Sb": 47.9}}, "ground_state": {"method": "r²SCAN+rVV10", "program": "our DFT code", "energy_above_hull_meV_per_atom": 36, "magnetic_order": "none"}, "notes_on_the_results": {"notes": ["The remaining notes are on the crystal's structure and ground state.", "The ground state's bands, in r²SCAN+rVV10, touch or overlap only slightly, and that functional can close a real gap."]}, "run_times": {"this_property": ["Our DFT code, r²SCAN+rVV10 single point with Bader charges (9 atoms, 384 k-points): 17 s on 16 vCPUs (AMD EPYC)."]}}